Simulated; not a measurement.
{"formula": "Ba2RhTiO6", "space_group": "Fm-3m", "property": "optical response and colour of a metal", "method": {"name": "r²SCAN", "program": "dft", "known_error": "In our tests on 21 metals, its reflectance near 633 nm missed the measured one by 4 percentage points in the median, but by 19 to 28 in copper, TiN and AuAl₂, and in an earlier test by 38 in VN."}, "notes": ["The spectrum is that of independent particles, without local fields or spin–orbit coupling. The free electrons' damping isn't calculated, but taken as 0.1 eV. The transitions between bands are smeared by 0.1 eV, and their lifetimes, which would smooth peaks and dips, are left out.", "A reflectance is a flat surface's at normal incidence, and the colour is that of its mirror reflection in daylight. They and ε are means over polarisations. The film is free-standing and has that mean ε, and the sunlight is AM1.5G. The sphere is far smaller than the wavelength, and a value for a range is a mean over photon energy. The dip is the lowest clear local minimum from 390 to 750 nm, and its place is only rough.", "These are the figures of the magnetic order that is given, and can change much with that order. The plasma energy and colour can be far off if the moments are false.", "The lowest plasmon is taken as the first energy at which ε₁ rises through zero with an ε₂ under 2, or under 5 if that zero is sharp. The strongest peak of energy loss can lie far higher.", "The remaining notes are on the crystal's structure and ground state.", "Without a U, r²SCAN can turn an insulating oxide or halide with moments into a metal.", "r²SCAN can give a metal moments that are too large, or that the real one lacks, and can choose the wrong order."], "caution": "The crystal's structure or ground state is in some doubt; see the notes after the results.", "values": {"unscreened_plasma_energy_of_free_electrons_eV": 1.94, "lowest_plasmon_eV": 0.8, "interband_onset_eV": null, "width_of_clear_window_above_plasmon_eV": 0.83, "reflectance_percent": {"450 nm": 28, "550 nm": 22, "633 nm": 23, "650 nm": 23}, "permittivity_at_633_nm": {"ε1": 7.4, "ε2": 2.4}, "dip_in_reflectance": {"wavelength_nm": 400, "reflectance_percent": 26}, "interband_ε2": {"0.5 eV": 0.92, "0.75 eV": 0.17, "1 eV": 0.06, "1.25 eV": 0.14, "1.5 eV": 0.52, "2 eV": 2.5, "3 eV": 5.7, "5 eV": 7.9}, "colour_CIELAB": {"L*": 54, "a*": 3, "b*": -8, "C*": 9}, "sunlight_absorbed_by_an_opaque_piece_percent": 76, "daylight_through_a_10_nm_film_percent": 72, "absorption_of_a_small_sphere_in_water_um2_per_um3": {"400 to 700 nm": 5.8, "700 to 1350 nm": 1.1}, "mean_interband_ε2_from_800_to_2500_nm": 0.25}, "structure": {"cell": {"a": 7.989}, "sites": [["Ba", "8c", 0.25, 0.25, 0.25], ["Rh", "4a", 0, 0, 0], ["Ti", "4b", 0.5, 0.5, 0.5], ["O", "24e", 0.2526, 0, 0]], "relaxed_in": "r²SCAN", "starting_structure": "a calculated one from the Alexandria database"}, "ground_state": {"method": "r²SCAN", "program": "dft", "energy_above_hull_meV_per_atom": 12, "magnetic_order": "ferromagnetic"}, "notes_on_the_results": {"notes": ["With the transitions between bands, the lowest plasmon lies at 0.80 eV, where the mean ε₁ rises through zero and ε₂, with the free electrons' part, is 0.84.", "Up to 8 eV, the mean ε₂ of the transitions between bands has local peaks of 7.7 at 3.4 eV and 7.9 at 5.0 eV. It is already over 1 at 0.3 eV, the lowest energy that is looked at, so no onset is given. But it falls under 1 higher up. Counting only energies below 5 eV, it stays there longest from 0.49 eV, and that stretch ends at 1.63 eV. It stays under 1 from the plasmon up to 1.63 eV, which is a clear window of 0.83 eV.", "Between 0.5 and 5 eV, a small sphere of it in water absorbs with its most prominent peak at 0.67 eV, where its cross-section for each volume is 47 μm² per μm³ and ε is −3.3 + 1.5i. The sphere's plasmon needs ε₁ near −3.5 and a small ε₂.", "The remaining notes are on the crystal's structure and ground state.", "The Rh ions lie on a symmetry axis and, by a rough count from the net moment, may have their d level partly filled. Uniform strains that split it led to no clearly lower state, but no run started from a Jahn–Teller distortion that alternates from ion to ion. So r²SCAN could have missed a gap that needs such a distortion, or an order of the orbitals or charges.", "The ground state leaves out spin–orbit coupling, which is strong on Rh, and can change or remove the moments, and with them the order and any gap."]}, "run_times": {"this_property": ["r²SCAN single point with independent-particle optics (10 atoms, 1,024 k-points, 104 bands, k·p interpolation between the k-points, spin-polarised): 66 s on 4 vCPUs (AMD EPYC)."]}}